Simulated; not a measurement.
{"layers_of": "CH3", "formula": "CH3", "series": "Only the coverage changes.", "face": "η₂-CuAl(001)", "about": "Part of a network of reactions for the thermal atomic layer deposition of CuAl on itself. The slab was cut from the crystal at rev-vdW-DF2's lattice (a = 12.064, b = 4.085, c = 6.914 Å), and is 11.3 Å thick, with its lowest 70% of atoms held and Al and Cu outermost. That cell is monoclinic, with β = 124.9°. In rev-vdW-DF2 it had the lowest surface energy of 43 endings of 6 low-index faces that aren't polar, each in its smallest cell, at chemical potentials midway between those of the film's equilibria with its two neighbouring solids. In rev-vdW-DF2's tests of this slab with Cl, CO and an adatom, a finer k-mesh than the energies' moved an energy of adsorption by up to 0.02 eV (1.6%), a wider cell (where the site was the same) by 0.01 eV (1.1%), and more held layers by 0.05 eV (3.6%), where the percentages are of those energies' mean size. The film is taken to be this form of the crystal, though it may grow in another, or be amorphous.", "method": "Plane-wave PAW DFT in our DFT code. rev-vdW-DF2 made the structures and vibrations, from starts that learned potentials proposed, and r²SCAN+rVV10, optB88-vdW and RPBE are single points on those structures. optB88-vdW is close kin to rev-vdW-DF2, so their agreement shows little. RPBE has no dispersion, so it binds large fragments too weakly, to the slab and to each other. A star marks what is adsorbed. Energies are electronic, with no zero-point energy unless they say so. PET-MAD ran with D3 dispersion. The slab is Al60Cu55, with its lowest 80 atoms held, in a cell of 1.23 nm² by 27.5 Å, with a dipole correction. Its k-mesh is 2×2 shifted for structures and 3×3 shifted for energies, which are extrapolated from a Gaussian smearing of 0.2 eV. Each energy had a search for lower electronic states. rev-vdW-DF2's also tested for a magnet, and the other methods have spin only where it found one. Each layer is the lowest that was found with every copy whole and touching the slab, and with no atom of the slab over about 1.8 Å from its site. It has to repeat with the cell, so an order that doesn't fit is missed. Copies may not come within bonding distance, of about 1.25 single bonds, except by metal, Si or B atoms, or as bare P. Nothing here tests a layer against breaking up, or against a compound of the film.", "known_errors": ["Against 9 binding energies of H, O and small molecules on Ru, Rh and Ir, derived from measurements, the mean absolute error was 0.33 eV (29% of the mean size) in rev-vdW-DF2, 0.49 (43%) in r²SCAN+rVV10, 0.33 (29%) in optB88-vdW and 0.29 (25%) in RPBE. In rev-vdW-DF2, all of them were too strong. RPBE's error is mostly that of NH₃ and two alkanes, which it binds too weakly or not at all. In rev-vdW-DF2, 7 differences between them of over 0.2 eV (0.61 on average) were 25% off, and 100% had the right sign. So rev-vdW-DF2 missed our pass mark (0.2 eV and 25%, with differences under 50% off and 85% right in sign). Trends between faces are barely tested. No measured case had a halogen, a precursor or a large ligand, or was on Mo or a compound.", "Against the 7 densest layers seen in vacuum on Ru and Rh, the mean absolute error was 0.10 of a layer (17% of the mean size) in rev-vdW-DF2, 0.14 (23%) in r²SCAN+rVV10, 0.10 (17%) in optB88-vdW and 0.08 (14%) in RPBE. Ours end where one more molecule binds by under 30 kT, partly at assumed temperatures, and Cl's and Br's were 56% and 31% too dense in rev-vdW-DF2, though slow sticking may limit the measured ones. Against 2 measured falls of binding with coverage on Ru, the mean absolute error was 0.18 eV (41% of the mean size) in rev-vdW-DF2, 0.15 (34%) in r²SCAN+rVV10, 0.18 (40%) in optB88-vdW and 0.07 (16%) in RPBE. So rev-vdW-DF2 met our pass mark (20% in the layers, and 0.2 eV and 50% in the falls). No measured case was of a large ligand, or on Mo or a compound.", "For 42 random fragments and faces, a search twice as long from another seed differed by 0.010 eV a copy on average over 216 counts (4% of their mean change with coverage), and 0.24 at worst, where no atom of the slab had moved by over 0.8 Å. Where one had, it was 0.037 eV a copy on average over 69 counts (11% of their mean change with coverage), and 0.23 at worst.", "In 54 random cases with no spin in the narrower cells, VASP's r²SCAN+rVV10 gave the changes in a copy's mean energy with coverage within 0.011 eV of this program's on average (2.4% of their mean size), and 0.05 eV at worst."], "search": "At each count the learned potential PET-MAD began 80 to 96 relaxations, of ordered and random arrangements and of changes to the lowest. Another learned potential also ranked the lowest, with short anneals. DFT relaxed up to 4 of each count, and a lower one may exist.", "reaction": "CH3(g) → CH3*", "how_to_read": "A further copy's energy is the mean for those added since the row before. Structures have z from the clean slab's highest atom, and leave out H. Distances between copies leave out H. Only the last listed copy vibrates, with everything else still, and it needn't be a typical one.", "clean_face_in_rev-vdW-DF2": {"sides_Å": [[11.86, 0.0], [-5.73, 10.39]], "repeats_of_its_smallest_cell": 5, "work_function_eV": 4.09, "highest_atoms_Å": "Cu -0.30 7.53 -1.24; Cu -3.82 9.61 -1.24; Cu 3.22 5.45 -1.24; Cu 6.74 3.37 -1.24; Cu 10.25 1.30 -1.24; Cu 7.70 0.99 -1.13; Cu 4.18 3.06 -1.13; Cu 5.49 9.30 -1.13; Cu -2.85 7.22 -1.13; Cu 0.66 5.14 -1.13; Al -1.62 9.31 -0.19; Al 0.59 1.00 -0.19; Al 1.90 7.24 -0.19; Al 5.42 5.16 -0.19; Al 8.94 3.08 -0.19; Cu 0.84 9.46 -0.05; Cu 3.05 1.15 -0.05; Cu 4.36 7.38 -0.05; Cu 7.88 5.30 -0.05; Cu -0.47 3.23 -0.05; Al 5.52 1.32 0.00; Al 2.00 3.39 0.00; Al 3.31 9.63 0.00; Al 6.83 7.55 0.00; Al -1.51 5.47 0.00"}, "layers": [{"copies": 1, "per_nm²": 0.8, "each_further_copy_eV": {"rev-vdW-DF2": -2.46, "r²SCAN+rVV10": -2.31, "optB88-vdW": -2.5, "RPBE": -2.09, "range": "0.41 eV, 18% of their mean size (0.19 eV without RPBE)", "signs": "agree"}, "in_rev-vdW-DF2": {"copies_by_their_bonds": {"C to 1 Al": 1}, "bonds_to_the_slab_Å": {"C–Al": "1.99"}, "mean_bader_charge_e": -0.72, "work_function_eV": 4.24, "largest_move_of_a_slab_atom_Å": 0.39, "the_last_copy's_wavenumbers_cm-1": "80 100 114 473 623 626 1150 1384 1392 2920 2997 2998", "structure_Å": "C 2.41 4.08 2.24"}}, {"copies": 5, "per_nm²": 4.1, "each_further_copy_eV": {"rev-vdW-DF2": -2.36, "r²SCAN+rVV10": -2.19, "optB88-vdW": -2.4, "RPBE": -1.97, "range": "0.43 eV, 19% of their mean size (0.21 eV without RPBE)", "signs": "agree"}, "mean_of_all_copies_eV": {"rev-vdW-DF2": -2.38, "r²SCAN+rVV10": -2.22, "optB88-vdW": -2.42, "RPBE": -2.0}, "in_rev-vdW-DF2": {"copies_by_their_bonds": {"C to 1 Al": 5}, "bonds_to_the_slab_Å": {"C–Al": "1.99"}, "to_the_nearest_other_copy_Å": "4.08 to 4.09", "mean_bader_charge_e": -0.71, "work_function_eV": 4.72, "largest_move_of_a_slab_atom_Å": 0.42, "the_last_copy's_wavenumbers_cm-1": "70 111 122 472 614 617 1151 1386 1394 2922 2997 3003", "structure_Å": "C -1.10 6.16 2.25; C 2.42 4.08 2.25; C 3.73 10.31 2.26; C 5.94 2.00 2.25; C 7.25 8.24 2.25"}}, {"copies": 7, "per_nm²": 5.7, "each_further_copy_eV": {"rev-vdW-DF2": -2.04, "r²SCAN+rVV10": -1.87, "optB88-vdW": -2.09, "RPBE": -1.47, "range": "0.62 eV, 33% of their mean size (0.22 eV without RPBE)", "signs": "agree"}, "mean_of_all_copies_eV": {"rev-vdW-DF2": -2.28, "r²SCAN+rVV10": -2.12, "optB88-vdW": -2.33, "RPBE": -1.85}, "in_rev-vdW-DF2": {"copies_by_their_bonds": {"C to 1 Al": 7}, "bonds_to_the_slab_Å": {"C–Al": "1.99"}, "to_the_nearest_other_copy_Å": "3.43 to 3.85", "mean_bader_charge_e": -0.69, "work_function_eV": 4.88, "largest_move_of_a_slab_atom_Å": 0.52, "the_last_copy's_wavenumbers_cm-1": "115 154 195 472 608 618 1150 1385 1391 2923 2998 3012", "structure_Å": "C -1.76 9.03 2.28; C 2.48 4.11 2.20; C 6.91 7.68 2.32; C 0.42 0.74 2.28; C 5.92 2.07 2.20; C 3.26 10.15 2.26; C 10.82 5.68 2.26"}}, {"copies": 10, "per_nm²": 8.1, "each_further_copy_eV": {"rev-vdW-DF2": -1.93, "r²SCAN+rVV10": -1.79, "optB88-vdW": -1.98, "RPBE": -1.22, "range": "0.76 eV, 44% of their mean size (0.19 eV without RPBE)", "signs": "agree"}, "mean_of_all_copies_eV": {"rev-vdW-DF2": -2.18, "r²SCAN+rVV10": -2.02, "optB88-vdW": -2.22, "RPBE": -1.66}, "in_rev-vdW-DF2": {"copies_by_their_bonds": {"C to 1 Al": 10}, "bonds_to_the_slab_Å": {"C–Al": "1.99"}, "to_the_nearest_other_copy_Å": "3.34", "mean_bader_charge_e": -0.67, "work_function_eV": 5.01, "largest_move_of_a_slab_atom_Å": 0.46, "the_last_copy's_wavenumbers_cm-1": "171 198 299 464 596 607 1137 1389 1396 2945 3015 3075", "structure_Å": "C -1.79 9.02 2.21; C 1.73 6.95 2.21; C 12.28 0.72 2.21; C 8.77 2.79 2.21; C 2.12 3.59 2.22; C 5.25 4.87 2.21; C 3.43 9.82 2.22; C -1.40 5.67 2.22; C 6.95 7.75 2.22; C 5.64 1.51 2.22"}}, {"copies": 11, "per_nm²": 8.9, "each_further_copy_eV": {"rev-vdW-DF2": -0.28, "r²SCAN+rVV10": -0.39, "optB88-vdW": -0.11, "RPBE": 0.74, "range": "1.13 eV, 297% of their mean size (0.28 eV without RPBE)", "signs": "differ, but only by RPBE's"}, "mean_of_all_copies_eV": {"rev-vdW-DF2": -2.0, "r²SCAN+rVV10": -1.87, "optB88-vdW": -2.03, "RPBE": -1.44}, "in_rev-vdW-DF2": {"copies_by_their_bonds": {"C to 1 Al": 9, "C to 1 Al and 1 Cu": 2}, "bonds_to_the_slab_Å": {"C–Al": "1.99 to 2.15", "C–Cu": "2.12 to 2.17"}, "to_the_nearest_other_copy_Å": "2.88 to 3.33", "mean_bader_charge_e": -0.66, "work_function_eV": 4.76, "largest_move_of_a_slab_atom_Å": 0.58, "the_last_copy_is_bonded": "C to 1 Al and 1 Cu", "the_last_copy's_wavenumbers_cm-1": "205 312 341 433 600 649 1202 1368 1412 2868 3045 3118", "structure_Å": "C 8.75 2.89 2.20; C -1.00 5.46 2.07; C 0.68 0.48 2.22; C 1.75 7.07 2.23; C 3.22 10.09 2.12; C 2.03 3.53 2.20; C 5.58 1.44 2.22; C -1.79 8.97 2.24; C 5.33 7.82 1.66; C 5.03 4.62 2.21; C -4.00 6.45 1.66"}}, {"copies": 12, "per_nm²": 9.7, "mean_of_all_copies_eV": {"rev-vdW-DF2": -1.88, "r²SCAN+rVV10": -1.75, "optB88-vdW": -1.9, "RPBE": -1.28}, "in_rev-vdW-DF2": {"copies_by_their_bonds": {"C to 1 Al": 9, "C to 1 Al and 1 Cu": 3}, "bonds_to_the_slab_Å": {"C–Al": "2.00 to 2.18", "C–Cu": "2.08 to 2.25"}, "to_the_nearest_other_copy_Å": "2.84 to 3.16", "mean_bader_charge_e": -0.65, "work_function_eV": 4.67, "largest_move_of_a_slab_atom_Å": 0.81, "the_last_copy_is_bonded": "C to 1 Al and 1 Cu", "the_last_copy's_wavenumbers_cm-1": "267 331 387 454 559 662 1161 1380 1408 2970 3051 3109", "structure_Å": "C 2.04 3.54 2.19; C -1.08 5.49 2.16; C 5.47 8.06 1.60; C 3.24 10.10 2.05; C 5.11 4.80 2.19; C -2.91 9.17 2.31; C 7.83 6.25 1.66; C 5.57 1.68 2.27; C 8.67 2.82 2.21; C 0.30 0.90 2.22; C 2.03 6.86 2.13; C -0.13 9.04 1.74"}}, {"copies": 13, "per_nm²": 10.6, "mean_of_all_copies_eV": {"rev-vdW-DF2": -1.78, "r²SCAN+rVV10": -1.66, "optB88-vdW": -1.79, "RPBE": -1.16}, "in_rev-vdW-DF2": {"copies_by_their_bonds": {"C to 1 Al": 9, "C to 1 Al and 1 Cu": 3, "C to 1 Cu": 1}, "bonds_to_the_slab_Å": {"C–Al": "1.99 to 2.24", "C–Cu": "2.02 to 2.13"}, "to_the_nearest_other_copy_Å": "3.04 to 3.28", "mean_bader_charge_e": -0.62, "work_function_eV": 4.55, "largest_move_of_a_slab_atom_Å": 1.09, "the_last_copy_is_bonded": "C to 1 Al and 1 Cu", "the_last_copy's_wavenumbers_cm-1": "281 320 348 387 600 673 1197 1410 1421 2960 3084 3136", "structure_Å": "C 0.15 1.20 2.18; C 5.55 2.95 2.42; C -0.84 4.75 1.66; C 2.28 3.82 2.15; C 3.68 9.53 2.17; C 0.59 10.47 1.79; C 7.88 5.44 1.96; C 8.80 2.37 2.12; C 4.66 6.21 1.56; C 6.94 8.41 2.07; C 1.49 7.08 2.09; C -1.74 8.09 2.14; C 3.34 0.78 1.97"}}], "denser_layers": "With 14 copies DFT's relaxations left no such layer: one of the slab's atoms left its site (3 starts). So the last row is where the search ended, and a real layer may saturate before or after it.", "lower_structures": ["In rev-vdW-DF2, with 13 in the cell, a start in which one of the slab's atoms left its site ended 0.48 eV a cell lower, so that layer is at best metastable."], "whether_the_methods_agree_on_further_copies": {"margin_eV": 0.05, "on_each_member's_sign": {"agree": 4, "disagree": 1}, "on_each_pair's_order": {"agree": 10, "disagree": 0}}, "doubts": ["Some of these results are doubtful; see the notes after them."], "notes_on_the_results": {"doubts": ["With 12, 13 in the cell, atoms of the slab move by up to 1.1 Å, which the listed structures don't show. So those energies include a lifting of atoms or a rebuilding of the face, which wasn't searched for itself. They can lie several eV a cell above the lowest, so no further copy's energy is listed between such a row and the next."]}, "run_times": ["a search for a fragment's layers with the learned potential PET-MAD (175 atoms): 8,735 s on 16 vCPUs (Intel Xeon).", "anneals by molecular dynamics, and relaxations with a learned potential, and not DFT, 8 runs (119 to 171 atoms): 89 to 152 s each on one shared H100.", "relaxations with a learned potential, and not DFT, 8 runs (119 to 171 atoms): 1 to 3 s each on one shared H100.", "rev-vdW-DF2 relaxation of a slab in our DFT code, 33 runs (115 to 171 atoms): 83 to 696 s each on 16 vCPUs (AMD EPYC, Intel Xeon).", "rev-vdW-DF2 single point on a slab in our DFT code, with a search for lower electronic states, 9 runs (115 to 167 atoms): 61 to 1,218 s each on 16 vCPUs (AMD EPYC, Intel Xeon).", "r²SCAN+rVV10 single point on a slab in our DFT code, with a search for lower electronic states, 8 runs (115 to 167 atoms): 171 to 527 s each on 16 vCPUs (AMD EPYC, Intel Xeon).", "optB88-vdW single point on a slab in our DFT code, with a search for lower electronic states, 8 runs (115 to 167 atoms): 64 to 394 s each on 16 vCPUs (AMD EPYC, Intel Xeon).", "RPBE single point on a slab in our DFT code, with a search for lower electronic states, 8 runs (115 to 167 atoms): 43 to 139 s each on 16 vCPUs (AMD EPYC, Intel Xeon).", "rev-vdW-DF2 force constants of an adsorbate by finite differences in our DFT code, 7 runs (119 to 167 atoms): 507 to 1,281 s each on 16 vCPUs (AMD EPYC, Intel Xeon)."]}